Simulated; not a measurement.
{"material": "amorphous SiO₂/largely crystalline HfO₂ with an oxide layer of 50% P and 50% Zr", "family": "dipole layers between amorphous silica and largely crystalline hafnia", "design": {"dopant": "Zr", "codopant": "P", "share": 50}, "added_cations_1e14_per_cm2": {"P": 3.63, "Zr": 3.63}, "method": "Learned potentials made this structure. NEP89 quenched the two films, and PET-MAD relaxed them, and then, with every mass set to 25 u, melted the middle of the stack at 5000 K, held it at 3200 K for 4.5 ps, cooled it to 1400 K in 9 ps and then to 100 K, and relaxed it. r²SCAN at 500 eV (PAW, Γ point, dipole correction) then relaxed it for up to 12 steps, towards 0.12 eV/Å. Atoms tagged 0 stayed where the potentials put them, and those tagged 2 moved as one body. The undoped stacks' and crystalline oxides' values were calculated beforehand in the DFT code, with the same PAW files. A threshold shift is the vacuum step of a blank, which is the same stack with a layer of HfO₂, less this stack's. In trials with P alone, no chain of bonds joined the silica to the hafnia in 3 of 16 cells. The shift of such a cell is that of two separate faces with the oxide between them, and not of a bonded gate stack.", "check_against_measurements": "This method missed its check: for six elements, differences between mean shifts were 0.32 V off, where 0.25 was allowed and predicting no change gives 0.44. That supports a large change's direction, and not its size. The other quantities are unchecked. No measured shift was compared for P. No measured shift was compared for Zr.", "limits": "There is no silicon channel, gate metal or fixed charge, and the layer was put at the interface by hand. The potentials have no explicit long-range electrostatics. PET-MAD's energies favour large dipoles more than r²SCAN's do, so it probably exaggerates differences between layers. The slab's free faces can set its gap. The melt's height is fixed by an assumed volume for each oxide, which the added thickness mostly repeats.", "note": "This is one small glass. Its step scatters from glass to glass by 0.6 to 1.2 V, depending on the layer, so only the mean of many is a prediction. A state's shares are as the DFT code divides it among the atoms, and another division would give other shares.", "zero_of_the_shifts": "The blank only adds HfO₂ to HfO₂, which should shift nothing, yet its vacuum step lies 0.26 ± 0.05 V from that of the stack with no layer, for an unknown cause. So the zero of these shifts is unsure by about that much, and those from the blank were mostly more negative than the measured ones.", "threshold_shift_of_all_cells_V": {"mean": -0.347, "standard_error": 0.082, "cells": 127, "mean_from_the_stack_with_no_layer": -0.082}, "r2SCAN": {"vacuum_step_hafnia_less_silica_eV": -1.232, "slab_gap_eV": 4.246, "highest_filled_state_shares": {"Si": 0.0, "O": 0.96, "Hf": 0.01, "P": 0.03, "Zr": 0.0}, "lowest_empty_state_shares": {"Si": 0.0, "O": 0.39, "Hf": 0.6, "P": 0.0, "Zr": 0.01}, "threshold_shift_V": -0.009, "largest_force_left_eV_per_angstrom": 0.117, "dopants": {"P": {"effective_coordination_number": 3.93, "oxygen_bond_angstrom": 1.534, "share_of_its_oxygens_on_Si": 0.06, "share_of_its_oxygens_on_Hf": 0.62}, "Zr": {"effective_coordination_number": 4.41, "oxygen_bond_angstrom": 2.006, "share_of_its_oxygens_on_Si": 0.37, "share_of_its_oxygens_on_Hf": 0.47}}, "Si_O_Si_bridges": 43, "oxygens_on_one_Si": 10, "O_O_bonds": 0}, "structure_from_the_learned_potentials": {"cell_angstrom": [10.5, 10.5, 30.0], "elements": "Si Si O O O O Si Si O Si Si Si O O Si O O O O O Si Si Si O Si Si O O Si Si O Si O O O O O Si Si O O O O O O O O O O O Si O Si O O O Si O O O Si O O O O O O O O Si Si O O O O O Hf Hf Hf O O O Hf O O O O O Hf O Hf O Hf O O O O Hf O O Hf O Hf Hf Hf O O Hf Hf O Hf O O O O O Hf O O O O O Hf Hf Hf O Hf O Hf O O O O O O Hf O O O O O Hf O Hf P O Zr O P O O O O O O Zr O Zr O P O O O O P O Zr O O O", "tags": "11101110100010000010101010011111000100001110011001001010010111100110010111211111121212222121212112221222111211222212111221212112221111222222112111111111111111111111111111", "positions_angstrom": [[1.582, 0.344, 12.232], [8.127, 1.065, 9.338], [2.143, 6.226, 10.073], [2.651, 1.291, 7.355], [2.982, 0.011, 12.941], [8.282, 9.353, 12.237], [3.076, 6.895, 11.294], [8.625, 1.405, 6.245], [6.832, 7.298, 12.93], [2.862, 2.906, 7.285], [1.826, 6.92, 8.638], [10.411, 3.842, 6.196], [4.629, 6.38, 11.241], [6.499, 3.457, 7.519], [7.624, 4.631, 7.563], [4.256, 3.054, 6.364], [7.015, 5.874, 6.739], [8.949, 10.359, 5.823], [5.738, 9.487, 11.845], [7.37, 8.236, 5.697], [9.331, 10.468, 11.85], [3.783, 0.12, 7.392], [4.125, 3.263, 10.035], [3.461, 9.398, 6.361], [6.998, 8.472, 11.836], [7.291, 8.768, 8.903], [8.755, 1.414, 7.889], [8.223, 5.594, 14.342], [8.524, 4.083, 14.702], [6.962, 3.959, 10.125], [4.867, 5.138, 13.601], [5.084, 5.004, 12.006], [2.096, 7.242, 5.492], [6.136, 8.044, 8.013], [7.091, 1.838, 5.759], [9.867, 3.519, 13.957], [9.135, 4.276, 7.108], [0.604, 6.722, 5.979], [6.324, 7.329, 6.55], [3.176, 3.6, 8.744], [1.073, 1.731, 12.953], [0.283, 9.87, 12.302], [7.548, 2.417, 10.072], [7.843, 4.937, 9.126], [9.776, 2.42, 5.614], [7.317, 7.978, 10.314], [1.464, 8.524, 9.021], [1.421, 3.504, 6.779], [3.222, 7.095, 7.815], [9.055, 1.31, 12.715], [3.409, 7.758, 6.337], [8.639, 8.682, 7.944], [7.444, 7.024, 14.446], [4.869, 7.239, 5.828], [3.156, 8.492, 10.964], [10.0, 7.893, 5.714], [8.78, 8.806, 6.296], [1.961, 0.274, 10.613], [7.026, 10.352, 9.151], [5.464, 3.987, 9.548], [10.148, 1.932, 13.745], [6.334, 6.95, 15.607], [4.383, 1.711, 10.409], [5.224, 0.85, 7.168], [3.758, 9.966, 8.853], [6.631, 4.528, 11.631], [3.879, 3.963, 11.496], [0.204, 5.249, 5.359], [0.657, 6.54, 7.597], [2.527, 9.456, 9.81], [5.748, 2.313, 6.647], [9.276, 0.421, 10.294], [0.862, 6.143, 21.034], [0.963, 2.35, 20.994], [7.911, 2.564, 24.636], [5.813, 2.148, 15.882], [0.051, 4.32, 20.517], [3.992, 4.527, 20.518], [4.866, 7.829, 20.423], [7.055, 9.23, 16.989], [0.757, 7.94, 18.787], [2.661, 6.069, 24.629], [10.011, 7.551, 20.454], [10.352, 2.567, 24.579], [7.639, 3.574, 19.038], [7.913, 6.063, 24.631], [2.654, 9.568, 24.633], [10.306, 7.82, 22.622], [9.057, 7.816, 24.208], [3.255, 0.595, 18.667], [6.47, 9.564, 23.108], [6.223, 9.592, 20.768], [9.058, 0.813, 24.211], [2.096, 4.297, 19.691], [7.583, 4.311, 22.819], [3.693, 6.893, 15.938], [8.984, 9.361, 20.173], [3.804, 0.815, 24.209], [5.056, 0.814, 22.624], [7.586, 0.812, 22.823], [2.214, 9.421, 19.3], [5.057, 7.813, 22.622], [3.804, 7.817, 24.206], [3.807, 4.316, 24.21], [10.084, 0.642, 20.568], [5.812, 0.641, 18.686], [8.585, 0.662, 17.483], [1.221, 6.069, 23.103], [7.404, 9.825, 18.882], [3.475, 2.952, 17.482], [6.471, 6.063, 23.107], [7.584, 7.815, 22.821], [5.056, 4.314, 22.626], [10.308, 0.815, 22.623], [0.914, 9.472, 20.971], [10.353, 6.068, 24.576], [8.569, 9.895, 15.791], [3.765, 8.249, 18.618], [6.376, 2.437, 20.925], [2.334, 7.819, 22.814], [2.336, 0.818, 22.817], [8.914, 2.888, 21.1], [6.47, 2.561, 23.109], [7.129, 5.752, 19.304], [1.218, 9.568, 23.103], [0.792, 0.575, 18.979], [4.755, 0.714, 20.455], [10.348, 9.568, 24.578], [1.221, 2.567, 23.105], [2.659, 2.568, 24.634], [7.309, 3.101, 14.15], [8.985, 5.702, 20.324], [3.618, 6.393, 20.867], [6.41, 6.332, 21.009], [5.095, 9.564, 24.576], [9.058, 4.312, 24.206], [5.101, 2.564, 24.582], [5.103, 6.068, 24.582], [7.906, 9.564, 24.641], [2.335, 4.317, 22.819], [3.673, 2.413, 20.435], [1.997, 2.363, 19.076], [10.307, 4.313, 22.62], [5.145, 7.942, 16.896], [10.255, 7.575, 17.528], [6.249, 7.584, 18.767], [9.649, 2.303, 17.14], [5.471, 1.7, 13.391], [7.73, 2.586, 20.182], [3.601, 9.574, 20.789], [10.086, 8.943, 16.846], [1.224, 2.527, 16.866], [9.931, 1.181, 15.204], [2.516, 6.586, 12.782], [0.255, 6.451, 16.727], [3.229, 5.77, 14.489], [8.665, 3.76, 16.277], [4.618, 0.544, 12.005], [2.518, 4.021, 15.301], [2.592, 2.801, 16.196], [8.146, 1.132, 19.801], [5.328, 4.864, 19.145], [4.524, 9.687, 16.238], [7.275, 0.572, 14.67], [6.48, 1.857, 14.542], [10.377, 3.124, 18.837], [4.578, 0.928, 16.988], [8.454, 8.236, 14.749], [8.977, 7.283, 18.42], [3.103, 1.538, 15.533]]}, "structure_after_r2SCAN": {"cell_angstrom": [10.5, 10.5, 30.0], "elements": "Si Si O O O O Si Si O Si Si Si O O Si O O O O O Si Si Si O Si Si O O Si Si O Si O O O O O Si Si O O O O O O O O O O O Si O Si O O O Si O O O Si O O O O O O O O Si Si O O O O O Hf Hf Hf O O O Hf O O O O O Hf O Hf O Hf O O O O Hf O O Hf O Hf Hf Hf O O Hf Hf O Hf O O O O O Hf O O O O O Hf Hf Hf O Hf O Hf O O O O O O Hf O O O O O Hf O Hf P O Zr O P O O O O O O Zr O Zr O P O O O O P O Zr O O O", "tags": "11101110100010000010101010011111000100001110011001001010010111100110010111211111121212222121212112221222111211222212111221212112221111222222112111111111111111111111111111", "positions_angstrom": [[1.668, 0.407, 12.133], [8.134, 1.061, 9.331], [2.149, 6.226, 10.066], [2.651, 1.291, 7.355], [3.056, 0.046, 12.853], [8.298, 9.551, 12.223], [3.103, 6.932, 11.239], [8.625, 1.405, 6.245], [6.958, 7.422, 12.95], [2.862, 2.906, 7.285], [1.826, 6.92, 8.638], [10.411, 3.842, 6.196], [4.652, 6.411, 11.168], [6.499, 3.457, 7.519], [7.624, 4.631, 7.563], [4.256, 3.054, 6.364], [7.015, 5.874, 6.739], [8.949, 10.359, 5.823], [5.765, 9.529, 11.832], [7.37, 8.236, 5.697], [9.413, 10.588, 11.799], [3.783, 0.12, 7.392], [4.12, 3.275, 10.043], [3.461, 9.398, 6.361], [7.073, 8.578, 11.835], [7.291, 8.768, 8.903], [8.755, 1.414, 7.889], [8.484, 5.753, 14.256], [8.81, 4.237, 14.547], [6.97, 3.954, 10.121], [4.927, 5.293, 13.565], [5.104, 5.06, 11.978], [2.096, 7.242, 5.492], [6.136, 8.044, 8.013], [7.091, 1.838, 5.759], [10.126, 3.717, 13.732], [9.135, 4.276, 7.108], [0.604, 6.722, 5.979], [6.324, 7.329, 6.55], [3.176, 3.6, 8.744], [1.265, 1.872, 12.741], [0.337, 9.982, 12.33], [7.549, 2.406, 10.078], [7.843, 4.937, 9.126], [9.776, 2.42, 5.614], [7.385, 8.021, 10.334], [1.455, 8.521, 8.995], [1.421, 3.504, 6.779], [3.222, 7.095, 7.815], [9.231, 1.509, 12.552], [3.409, 7.758, 6.337], [8.639, 8.682, 7.944], [7.673, 7.153, 14.416], [4.869, 7.239, 5.828], [3.162, 8.52, 10.922], [10.0, 7.893, 5.714], [8.78, 8.806, 6.296], [1.915, 0.284, 10.516], [7.026, 10.352, 9.151], [5.473, 3.956, 9.542], [10.366, 2.124, 13.541], [6.634, 7.072, 15.642], [4.35, 1.718, 10.428], [5.224, 0.85, 7.168], [3.758, 9.966, 8.853], [6.643, 4.572, 11.604], [3.908, 3.996, 11.5], [0.204, 5.249, 5.359], [0.657, 6.54, 7.597], [2.518, 9.462, 9.773], [5.748, 2.313, 6.647], [9.334, 0.428, 10.221], [1.147, 6.492, 20.806], [1.26, 2.705, 20.777], [8.205, 2.915, 24.416], [6.183, 2.38, 15.762], [0.339, 4.67, 20.276], [4.277, 4.883, 20.289], [5.162, 8.168, 20.241], [7.322, 9.505, 16.763], [1.089, 8.296, 18.574], [2.955, 6.42, 24.409], [10.321, 7.917, 20.234], [10.647, 2.918, 24.359], [7.901, 3.951, 18.852], [8.207, 6.414, 24.411], [2.948, 9.919, 24.413], [10.6, 8.171, 22.402], [9.352, 8.167, 23.988], [3.552, 0.926, 18.48], [6.765, 9.915, 22.888], [6.521, 9.934, 20.604], [9.352, 1.164, 23.991], [2.39, 4.64, 19.461], [7.878, 4.662, 22.599], [3.942, 7.282, 15.762], [9.272, 9.718, 20.027], [4.099, 1.166, 23.989], [5.351, 1.165, 22.404], [7.88, 1.163, 22.602], [2.515, 9.768, 19.111], [5.351, 8.164, 22.402], [4.099, 8.168, 23.986], [4.101, 4.667, 23.99], [10.355, 1.015, 20.36], [6.11, 0.893, 18.486], [8.98, 0.756, 17.323], [1.515, 6.42, 22.882], [7.704, 10.082, 18.681], [3.785, 3.265, 17.273], [6.765, 6.414, 22.887], [7.879, 8.166, 22.6], [5.351, 4.666, 22.406], [10.602, 1.166, 22.403], [1.212, 9.828, 20.758], [10.648, 6.419, 24.356], [8.871, 10.065, 15.588], [4.081, 8.586, 18.431], [6.675, 2.76, 20.706], [2.629, 8.171, 22.594], [2.63, 1.17, 22.597], [9.21, 3.212, 20.879], [6.764, 2.912, 22.889], [7.407, 6.107, 19.073], [1.512, 9.92, 22.883], [1.074, 0.909, 18.783], [5.06, 1.046, 20.258], [10.643, 9.92, 24.358], [1.516, 2.918, 22.885], [2.954, 2.919, 24.414], [7.592, 3.281, 13.962], [9.29, 6.064, 20.04], [3.912, 6.735, 20.69], [6.714, 6.65, 20.794], [5.39, 9.915, 24.356], [9.352, 4.664, 23.986], [5.396, 2.915, 24.362], [5.398, 6.419, 24.362], [8.2, 9.916, 24.421], [2.63, 4.668, 22.599], [3.986, 2.757, 20.218], [2.303, 2.697, 18.881], [10.602, 4.664, 22.4], [5.415, 8.263, 16.735], [10.616, 7.895, 17.305], [6.581, 7.985, 18.615], [10.014, 2.423, 16.973], [5.716, 1.862, 13.302], [8.022, 2.93, 19.955], [3.898, 9.911, 20.599], [10.55, 9.189, 16.487], [1.571, 2.626, 16.714], [10.21, 1.387, 15.007], [2.552, 6.694, 12.737], [0.589, 6.673, 16.634], [3.338, 6.055, 14.449], [9.0, 3.851, 16.1], [4.733, 0.642, 12.048], [2.627, 4.292, 15.193], [2.886, 3.052, 16.013], [8.436, 1.495, 19.527], [5.587, 5.264, 18.901], [4.824, 9.999, 16.006], [7.574, 0.767, 14.513], [6.778, 2.048, 14.397], [10.666, 3.431, 18.614], [4.881, 1.211, 16.814], [8.703, 8.363, 14.645], [9.297, 7.752, 18.174], [3.475, 1.868, 15.285]]}, "run_times": ["melt and quench of 2 cells with the learned potential PET-MAD, 64 runs (170 atoms): 2,089 to 5,265 s each on 4 vCPUs (AMD EPYC, Intel Xeon).", "r²SCAN relaxation, 128 runs (170 atoms): 126 to 1,198 s each on 16 vCPUs (AMD EPYC, Intel Xeon).", "HSE06 single point, 4 runs (170 atoms): 763 to 935 s each on 16 vCPUs (Intel Xeon)."]}